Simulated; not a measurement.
{"material": "ZrO2 with Ti on 6.25% of the cation sites, as a (111) film at -2% biaxial strain", "wanted": "its permittivity, stiffness and piezoelectric constants", "series": ["Fluorite oxides with 2 Ti on cation sites, in a cell of 32 formula units, as a (111) film at -2% strain: the host changes", "ZrO2 with 2 X on cation sites, in a cell of 32 formula units, as a (111) film at -2% strain: the element X changes", "ZrO2 with 2 Ti on cation sites, in a cell of 32 formula units, as a (111) film: the strain changes", "ZrO2 with n Ti on cation sites, in a cell of 32 formula units, as a (111) film at -2% strain: the number n changes"], "method": "Plane-wave PAW DFT in our DFT code, at 0 K, in a neutral periodic cell of 32 formula units, Zr30Ti2O64, with a smooth cutoff centred at 570 eV (510 in HSE06). Structures were searched with the learned potential PET-MAD, and relaxed on the forces of r²SCAN+rVV10. The cations are in one fixed quasi-random arrangement. The search for the tetragonal phase leans against forms in which Hf and Zr lose their eighth bond, so such a form can lie lower. The film is a bulk cell with no surfaces, whose plane is held at this strain from the same composition's stress-free polar phase (positive is tensile). It can stretch and shear out of that plane. The other phases are clamped to that plane, each in the lowest of the orientations that fit it best. One that wasn't found may last in an orientation that fits less well. Values in r²SCAN, PBEsol and LDA are each relaxed again in that functional, on its own lattice. Gaps are between the last filled and the first empty level on four k-points that include Γ, after a search for lower electronic states, and HSE06's are on the r²SCAN+rVV10 structures. Optical permittivities and Born charges are by perturbation theory, on k-points that our DFT code refines. The ions' harmonic response, the stiffness and the Berry phases are by finite differences on the k-point (¼, ¼, ¼).", "definitions": "Permittivities are relative and at fixed strain, stiffnesses are at fixed field, and piezoelectric constants are the proper ones. All are those of one domain, with no part from moving walls, hopping defects or a change of phase. Axes 1, 2 and 3 are x, y and z, which lie along or near each cell's a, b and c. In the polar phase a is the long axis, and c points along the polarisation as counted from the fluorite structure. The tetragonal phase has a cell like the fluorite's, and its fourfold axis is that of its largest shift, which is usually a. d33f is along the normal of the film, with the plane across it clamped. A mean is a third of the trace. Stiffnesses are the slopes of the stress in the strained state, and C13 is that of σ3. The effective polar frequency is that at which one vibration with all the Born charges' strength would give the ions' part of the permittivity. The shifts are means along axis 3, for a field or a strain along it, and linearity is tested only there. Coordinations are Hoppe's effective ones.", "known_errors": ["Mean errors of r²SCAN+rVV10 against measurements at room temperature, with marks that were set beforehand: monoclinic and polar fluorites' static permittivity, 17% on 4 values (mark 25%); bulk yttria-stabilised zirconia's static permittivity, 21% on 4 values (mark 20%) and 44% on 1 change with doping, which misses; doped tetragonal and cubic films' static permittivity, 41% on 6 values (mark 25%), which misses; yttria-stabilised zirconia's optical permittivity, 9% on 1 value (mark 10%).", "For HfO2 and its alloys alone, the sizes were off by these amounts: static permittivity −31 to +145% (8 values).", "For ZrO2 and its alloys alone, the sizes were off by these amounts: static permittivity −11 to +27% (6 values); optical permittivity +9% (1 value).", "Laboratories differ by up to about half on these permittivities. Stiffnesses, piezoelectric constants, strained films and uncompensated vacancies weren't checked against measurements.", "Against denser k-meshes, in one or two doped cells, the semilocal permittivities, stiffnesses and e33 moved by 0.2% at most, and the shears' e by under 2%, but the one k-point splits tetragonal HfO2's two equal principal values by up to 6%.", "In 16 polar cells VASP, along our DFT code's patterns of shifts, differed on average by 2.9% in the ions' part of ε33, 3.7% in e33 and 0.6% in C33.", "In 3 doped hafnias, the standard deviation between two or three quasi-random arrangements was 0 to 2% in the monoclinic phase's mean static permittivity, 1 to 5% in the polar one's, 18 to 39% in the tetragonal one's and 7 to 43% in e33.", "In 5 doped zirconias, the standard deviation between two or three quasi-random arrangements was 0 to 1% in the monoclinic phase's mean static permittivity, 1 to 10% in the polar one's, 2 to 7% in the tetragonal one's and 3 to 32% in e33."], "doubts": ["Some of these results are doubtful; see the notes after them."], "phases": {"polar orthorhombic (Pca2₁)": {"mean_static_permittivity": {"r²SCAN+rVV10": 25.4, "r²SCAN": 26.3, "PBEsol": 26.6, "LDA": 24.8}, "static_permittivity_normal_to_the_film": {"r²SCAN+rVV10": 26.9, "r²SCAN": 27.9, "PBEsol": 28.2, "LDA": 26.2}, "static_permittivity_11_22_33": {"r²SCAN+rVV10": [21.7, 26.7, 27.7], "r²SCAN": [22.3, 27.9, 28.7], "PBEsol": [23.0, 28.7, 28.1], "LDA": [21.5, 26.7, 26.2]}, "mean_optical_permittivity": {"r²SCAN+rVV10": 5.19, "r²SCAN": 5.16, "PBEsol": 5.66, "LDA": 5.65}, "e33_C_per_m2": {"r²SCAN+rVV10": -2.28, "r²SCAN": -2.07, "PBEsol": -2.12, "LDA": -2.43}, "e31_C_per_m2": {"r²SCAN+rVV10": -1.62, "r²SCAN": -1.97, "PBEsol": -1.47, "LDA": -1.14}, "e32_C_per_m2": {"r²SCAN+rVV10": -2.3, "r²SCAN": -2.32, "PBEsol": -2.14, "LDA": -2.05}, "e15_C_per_m2": {"r²SCAN+rVV10": -0.26, "r²SCAN": -0.33, "PBEsol": -0.26, "LDA": -0.18}, "e24_C_per_m2": {"r²SCAN+rVV10": 0.8, "r²SCAN": 0.81, "PBEsol": 0.86, "LDA": 0.85}, "d33f_pm_per_V": {"r²SCAN+rVV10": -3.06, "r²SCAN": -3.44, "PBEsol": -2.84, "LDA": -2.54}, "C11_C22_C33_GPa": {"r²SCAN+rVV10": [413, 392, 364], "r²SCAN": [386, 390, 374], "PBEsol": [401, 380, 355], "LDA": [439, 399, 358]}, "C23_C13_C12_GPa": {"r²SCAN+rVV10": [126, 123, 169], "r²SCAN": [126, 113, 153], "PBEsol": [127, 125, 168], "LDA": [134, 142, 191]}, "C44_C55_C66_GPa": {"r²SCAN+rVV10": [88, 97, 135], "r²SCAN": [86, 89, 128], "PBEsol": [82, 91, 128], "LDA": [88, 101, 139]}, "gap_eV": {"r²SCAN+rVV10": 3.48, "r²SCAN": 3.46, "PBEsol": 3.08, "LDA": 3.11, "HSE06": 4.75}, "lattice_constants_A": {"r²SCAN+rVV10": [5.214, 5.003, 5.031], "r²SCAN": [5.232, 5.015, 5.048], "PBEsol": [5.2, 4.993, 5.021], "LDA": [5.156, 4.958, 4.978]}, "what_explains_them_in_r²SCAN+rVV10": {"angles_deg": [88.5, 88.7, 88.7], "volume_per_cation_site_A3": 32.78, "density_g_per_cm3": 6.104, "by_element": {"Ti": {"coordination": 6.2, "bond_A": 2.017, "bader_charge_e": 2.35, "mean_born_charge_e": 5.25, "shift_against_O_pm_per_MV_per_cm": 0.9, "shift_against_O_pm_per_percent_of_strain": -1.19}, "Zr": {"coordination": 6.8, "bond_A": 2.13, "bader_charge_e": 2.69, "mean_born_charge_e": 5.4, "shift_against_O_pm_per_MV_per_cm": 0.9, "shift_against_O_pm_per_percent_of_strain": -1.51}, "O": {"coordination": 3.4, "bond_A": 2.12, "bader_charge_e": -1.33, "mean_born_charge_e": -2.69}}, "mean_stress_in_the_plane_GPa": -8.2, "anions'_mean_polar_shift_A": 0.306, "effective_polar_frequency_per_cm": 313, "ions'_part_of_the_permittivity_33": {"linear": 22.6, "between fields of ±1 MV/cm": 22.6}, "with_the_ions_clamped": {"e33_C_per_m2": 0.67, "C33_GPa": 441}, "ions'_part_of_e33_C_per_m2": {"linear": -2.95, "between strains of ±0.5%": -2.96}}, "second_code": {"method": "VASP 6.6.1, in r²SCAN+rVV10 at 600 eV on a shifted 2×2×2 k-mesh, from its own forces, stresses and Berry phases at our DFT code's structure, with the ions free only along our DFT code's patterns of shifts", "ions'_part_of_the_permittivity_33": {"our DFT code": 22.64, "VASP": 22.59}, "e33_C_per_m2": {"our DFT code": -2.28, "VASP": -2.32}, "C33_GPa": {"our DFT code": 364, "VASP": 363}}}, "tetragonal (P4₂/nmc)": {"orientation": "It has its fourfold axis at about 55° to the film's normal.", "mean_static_permittivity": {"r²SCAN+rVV10": 43.0, "r²SCAN": 44.0, "PBEsol": 46.1, "LDA": 41.0}, "static_permittivity_normal_to_the_film": {"r²SCAN+rVV10": 53.5, "r²SCAN": 53.2, "PBEsol": 57.4, "LDA": 50.1}, "static_permittivity's_principal_values": {"r²SCAN+rVV10": [19.1, 43.0, 67.0], "r²SCAN": [18.7, 46.1, 67.1], "PBEsol": [20.4, 46.3, 71.5], "LDA": [20.9, 39.9, 62.2]}, "mean_optical_permittivity": {"r²SCAN+rVV10": 5.13, "r²SCAN": 5.09, "PBEsol": 5.6, "LDA": 5.63}, "gap_eV": {"r²SCAN+rVV10": 3.85, "r²SCAN": 3.86, "PBEsol": 3.44, "LDA": 3.4, "HSE06": 5.12}, "lattice_constants_A": {"r²SCAN+rVV10": [5.225, 5.062, 5.068], "r²SCAN": [5.259, 5.075, 5.082], "PBEsol": [5.21, 5.053, 5.059], "LDA": [5.13, 5.009, 5.015]}, "share_of_Hf_and_Zr_with_eight_bonds_of_those_that_vacancies_allow": {"r²SCAN+rVV10": 0.8, "r²SCAN": 0.8, "PBEsol": 0.8, "LDA": 0.87}, "what_explains_them_in_r²SCAN+rVV10": {"angles_deg": [87.5, 88.2, 87.9], "volume_per_cation_site_A3": 33.44, "density_g_per_cm3": 5.984, "by_element": {"Ti": {"coordination": 4.1, "bond_A": 1.877, "bader_charge_e": 2.33, "mean_born_charge_e": 5.13, "shift_against_O_pm_per_MV_per_cm": 4.92}, "Zr": {"coordination": 6.5, "bond_A": 2.142, "bader_charge_e": 2.69, "mean_born_charge_e": 5.43, "shift_against_O_pm_per_MV_per_cm": 4.09}, "O": {"coordination": 3.2, "bond_A": 2.122, "bader_charge_e": -1.34, "mean_born_charge_e": -2.7}}, "mean_stress_in_the_plane_GPa": -2.1, "anions'_mean_tetragonal_shift_along_a_b_c_A": [0.29, 0.0, 0.05], "effective_polar_frequency_per_cm": 226, "ions'_part_of_the_permittivity_33": {"linear": 50.5, "between fields of ±1 MV/cm": 99.0}}}, "monoclinic (P2₁/c)": {"orientation": "It has its long axis (when stress-free) at about 55° to the film's normal, its twofold axis at about 55° to the film's normal and the normal within its acute angle.", "mean_static_permittivity": {"r²SCAN+rVV10": 23.6, "r²SCAN": 23.4, "PBEsol": 24.2}, "static_permittivity_normal_to_the_film": {"r²SCAN+rVV10": 21.4, "r²SCAN": 21.5, "PBEsol": 22.3}, "static_permittivity's_principal_values": {"r²SCAN+rVV10": [17.1, 23.2, 30.6], "r²SCAN": [17.1, 23.4, 29.8], "PBEsol": [17.9, 23.8, 31.0]}, "mean_optical_permittivity": {"r²SCAN+rVV10": 4.96, "r²SCAN": 4.93, "PBEsol": 5.39}, "gap_eV": {"r²SCAN+rVV10": 3.76, "r²SCAN": 3.79, "PBEsol": 3.37, "HSE06": 5.05}, "lattice_constants_A": {"r²SCAN+rVV10": [5.051, 5.151, 5.354], "r²SCAN": [5.063, 5.168, 5.379], "PBEsol": [5.041, 5.146, 5.348]}, "no_value": {"LDA": "It relaxed to a structure nearer to the tetragonal phase. It ended 0.32 Å rms from the pure tetragonal phase, with 0 atoms over 0.7 Å from its sites, and 37% of the way to the monoclinic phase."}, "what_explains_them_in_r²SCAN+rVV10": {"angles_deg": [83.6, 86.9, 88.9], "volume_per_cation_site_A3": 34.55, "density_g_per_cm3": 5.792, "by_element": {"Ti": {"coordination": 5.2, "bond_A": 1.951, "bader_charge_e": 2.36, "mean_born_charge_e": 5.3, "shift_against_O_pm_per_MV_per_cm": 0.64}, "Zr": {"coordination": 6.3, "bond_A": 2.122, "bader_charge_e": 2.69, "mean_born_charge_e": 5.35, "shift_against_O_pm_per_MV_per_cm": 0.48}, "O": {"coordination": 3.2, "bond_A": 2.111, "bader_charge_e": -1.33, "mean_born_charge_e": -2.67}}, "mean_stress_in_the_plane_GPa": -2.7, "effective_polar_frequency_per_cm": 318, "ions'_part_of_the_permittivity_33": {"linear": 12.7, "between fields of ±1 MV/cm": 12.7}}}}, "changes": {"from": "ZrO2 with Ti on 6.25% of the cation sites, as a (111) film at 0% biaxial strain", "the polar phase's static permittivity normal to the film": {"r²SCAN+rVV10": -0.2, "r²SCAN": -0.4, "PBEsol": -0.3, "LDA": -0.1, "methods_agree_on_the_sign": "too close to tell"}, "the polar phase's e33, in C/m²": {"r²SCAN+rVV10": -0.11, "r²SCAN": -0.05, "PBEsol": -0.13, "LDA": -0.47, "methods_agree_on_the_sign": "yes"}, "the polar phase's d33 with its plane clamped, in pm/V": {"r²SCAN+rVV10": -0.77, "r²SCAN": -0.48, "PBEsol": -0.99, "LDA": -1.21, "methods_agree_on_the_sign": "yes"}, "the tetragonal phase's static permittivity normal to the film, with its fourfold axis at about 55° to the film's normal": {"r²SCAN+rVV10": 15.5, "PBEsol": 16.8, "LDA": 12.6, "methods_agree_on_the_sign": "yes", "note": "In at least one method the other case's tetragonal cell is far from its pure phase."}, "the monoclinic phase's static permittivity normal to the film, with its long axis (when stress-free) at about 55° to the film's normal, its twofold axis at about 55° to the film's normal and the normal within its acute angle": {"r²SCAN+rVV10": -1.9, "r²SCAN": -1.9, "PBEsol": -1.5, "methods_agree_on_the_sign": "yes", "note": "In at least one method the other case's monoclinic cell is far from its pure phase."}}, "r²SCAN+rVV10_structure_of_the_polar_phase": {"cell_A": [[10.427, 0.125, 0.129], [0.109, 10.004, 0.129], [0.109, 0.125, 10.062]], "fractional_positions": {"Ti": "0.9832 0.9964 0.9995; 0.7673 0.4918 0.7490", "Zr": "0.9844 0.9924 0.4996; 0.0143 0.7596 0.7535; 0.0158 0.7599 0.2502; 0.9832 0.4920 0.9967; 0.9834 0.4931 0.5026; 0.0130 0.2574 0.7517; 0.0157 0.2578 0.2521; 0.7659 0.9880 0.7510; 0.7669 0.9909 0.2461; 0.7366 0.7584 0.0001; 0.7348 0.7579 0.5001; 0.7658 0.4885 0.2501; 0.7348 0.2594 0.9981; 0.7349 0.2622 0.5041; 0.4861 0.9908 0.9977; 0.4858 0.9926 0.4994; 0.5153 0.7554 0.7489; 0.5165 0.7579 0.2515; 0.4861 0.4918 0.9989; 0.4852 0.4926 0.5001; 0.5177 0.2606 0.7520; 0.5170 0.2580 0.2519; 0.2639 0.9899 0.7505; 0.2649 0.9885 0.2488; 0.2313 0.7615 0.0018; 0.2334 0.7597 0.5008; 0.2637 0.4896 0.7495; 0.2647 0.4889 0.2475; 0.2344 0.2564 0.9977; 0.2339 0.2599 0.5008", "O": "0.8678 0.8522 0.8741; 0.8820 0.8526 0.6233; 0.8681 0.8544 0.3731; 0.8884 0.8581 0.1187; 0.9299 0.5844 0.8104; 0.8105 0.5847 0.5746; 0.9326 0.5881 0.3184; 0.8158 0.5877 0.0691; 0.8629 0.3604 0.8706; 0.8801 0.3545 0.6266; 0.8699 0.3533 0.3756; 0.8834 0.3501 0.1218; 0.9366 0.0848 0.8237; 0.8160 0.0891 0.5704; 0.9348 0.0867 0.3153; 0.8202 0.0841 0.0598; 0.6179 0.8869 0.8721; 0.6335 0.8951 0.6240; 0.6187 0.8951 0.3725; 0.6349 0.8935 0.1229; 0.6880 0.6471 0.8107; 0.5607 0.6654 0.5603; 0.6861 0.6605 0.3165; 0.5647 0.6615 0.0631; 0.6200 0.3951 0.8726; 0.6359 0.4009 0.6293; 0.6187 0.3946 0.3756; 0.6333 0.3946 0.1247; 0.6854 0.1590 0.8178; 0.5643 0.1645 0.5650; 0.6882 0.1622 0.3160; 0.5664 0.1592 0.0661; 0.3671 0.8529 0.8749; 0.3820 0.8527 0.6249; 0.3693 0.8535 0.3756; 0.3830 0.8523 0.1241; 0.4337 0.5849 0.8118; 0.3130 0.5864 0.5655; 0.4349 0.5850 0.3123; 0.3138 0.5865 0.0637; 0.3684 0.3537 0.8756; 0.3823 0.3529 0.6249; 0.3688 0.3539 0.3753; 0.3831 0.3513 0.1237; 0.4361 0.0856 0.8134; 0.3138 0.0860 0.5643; 0.4352 0.0859 0.3134; 0.3153 0.0856 0.0641; 0.1115 0.9002 0.8799; 0.1314 0.8954 0.6270; 0.1180 0.8948 0.3747; 0.1310 0.8964 0.1249; 0.1834 0.6630 0.8174; 0.0625 0.6628 0.5658; 0.1864 0.6623 0.3150; 0.0636 0.6584 0.0668; 0.1156 0.3931 0.8729; 0.1313 0.3956 0.6246; 0.1170 0.3952 0.3736; 0.1318 0.3889 0.1225; 0.1885 0.1653 0.8113; 0.0625 0.1623 0.5657; 0.1860 0.1620 0.3144; 0.0612 0.1482 0.0593"}}, "notes_on_the_results": {"doubts": ["The tetragonal phase's ions don't respond linearly to fields of ±1 MV/cm in r²SCAN+rVV10, so its linear values may hold only for much smaller ones.", "In every method the monoclinic cell lies 37 to 44% of the way from the pure phase to the tetragonal phase, so its permittivity can be far from an undistorted one's."]}, "run_times": ["one phase's search with PET-MAD, and its r²SCAN+rVV10 relaxations in our DFT code, 3 runs (96 atoms): 182 to 256 s each on 4 vCPUs (AMD EPYC).", "one phase's search with PET-MAD, and its r²SCAN+rVV10 relaxations in our DFT code, 3 runs (96 atoms): 153 to 259 s each on 8 vCPUs (AMD EPYC).", "one phase's r²SCAN+rVV10 relaxations in our DFT code as a clamped film, with starts and steps from PET-MAD, 3 runs (96 atoms): 156 to 539 s each on 8 vCPUs (AMD EPYC).", "r²SCAN+rVV10 relaxations and responses to fields and strains, for 3 phases, in our DFT code (96 atoms): 2,080 s on 16 vCPUs (AMD EPYC).", "the phases relaxed again in r²SCAN, in our DFT code, with steps from PET-MAD (96 atoms): 320 s on 8 vCPUs (AMD EPYC 9755).", "r²SCAN relaxations and responses to fields and strains, for 3 phases, in our DFT code (96 atoms): 2,556 s on 16 vCPUs (AMD EPYC).", "the phases relaxed again in PBEsol, in our DFT code, with steps from PET-MAD (96 atoms): 292 s on 8 vCPUs (Intel Xeon).", "PBEsol relaxations and responses to fields and strains, for 3 phases, in our DFT code (96 atoms): 874 s on 16 vCPUs (AMD EPYC).", "the phases relaxed again in LDA, in our DFT code, with steps from PET-MAD (96 atoms): 214 s on 8 vCPUs (AMD EPYC).", "LDA relaxations and responses to fields and strains, for 2 phases, in our DFT code (96 atoms): 483 s on 16 vCPUs (AMD EPYC).", "HSE06 single points in our DFT code, with a search for lower electronic states (96 atoms): 713 s on 16 vCPUs (Intel Xeon)."]}